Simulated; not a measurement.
{"formula": "Y2RhAs", "space_group": "Amm2", "property": "electric field gradients and quadrupole couplings", "method": {"name": "r²SCAN", "program": "dft", "known_error": "In our tests on 74 crystals, 83 quadrupole couplings of various elements lay typically 10% from the measured ones, and within 25% four times in five, though small ones can be far off."}, "notes": ["The gradients are for atoms at rest. Vzz is the tensor's principal value of largest size. A coupling is the size of eQVzz/h, for the isotope's tabulated quadrupole moment Q (Stone, IAEA, INDC(NDS)-0833, 2021). A site's number counts its element's sites in the structure's order."], "caution": "Some of these results are doubtful; see the notes after them.", "structure": {"cell": {"a": 4.257, "b": 3.847, "c": 10.702}, "sites": [["Y", "2a", 0, 0, 0], ["Y", "2b", 0.5, 0, 0.278], ["Rh", "2a", 0, 0, 0.729], ["As", "2b", 0.5, 0, 0.559]], "relaxed_in": "r²SCAN", "starting_structure": "a calculated one from the Alexandria database"}, "values": {"sites": {"Y1": {"Vzz_1e21_V_per_m2": -2.84, "asymmetry": 0.01}, "Y2": {"Vzz_1e21_V_per_m2": -3.07, "asymmetry": 0.82}, "Rh": {"Vzz_1e21_V_per_m2": 8.08, "asymmetry": 0.2}, "As": {"Vzz_1e21_V_per_m2": -6.89, "asymmetry": 0.16, "Vzz_axis": "along b", "isotope": "75As", "quadrupole_coupling_size_MHz": 51.8, "highest_NQR_line_MHz": 26.0}}}, "ground_state": {"method": "r²SCAN", "program": "dft", "energy_above_hull_meV_per_atom": 105, "magnetic_order": "none"}, "notes_on_the_results": {"notes": ["By Löwdin's projections, As's p orbital along the axis of Vzz holds 1.37 electrons, and the two across it 1.32 each on average. These counts move charge from anions to cations, so they compare only between sites with like neighbours, and to about 0.03 electron. In our tests an imbalance of under 0.2 electron followed the gradient poorly.", "At Y1, Y2 and Rh, a coarser mesh of k-points may change the gradient by up to a quarter, or by 0.04 × 10²¹ V/m² where it is small.", "Where the asymmetry is near 1, Vzz's sign and axis say little.", "The remaining notes are on the crystal's structure and ground state.", "The ground state's bands, in r²SCAN, touch or overlap only slightly, and that functional can close a real gap."]}, "run_times": {"this_property": ["r²SCAN single point with electric field gradients, 2 runs (4 atoms): 13 s (4,608 k-points) and 38 s (11,172 k-points) on 16 vCPUs (AMD EPYC).", "r²SCAN single point (4 atoms, 2,808 k-points): 81 s on 4 vCPUs (Intel Xeon).", "Together these used 19 vCPU-minutes."]}}